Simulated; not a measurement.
{"formula": "YAuSi", "space_group": "Pmmm", "property": "band gap", "method": {"name": "HSE06, without phonons or spin–orbit coupling", "program": "dft", "known_error": "In our tests HSE06 closed several narrow gaps, of up to 0.3 eV, and an optical one of 0.75 eV. A zero can also be false where the real crystal has a lower symmetry."}, "caution": "The crystal's structure or ground state is in some doubt; see the notes after the results.", "structure": {"cell": {"a": 3.905, "b": 4.253, "c": 7.437}, "sites": [["Y", "1a", 0, 0, 0], ["Y", "1g", 0, 0.5, 0.5], ["Au", "2s", 0.5, 0, 0.3176], ["Si", "2t", 0.5, 0.5, 0.1577]], "relaxed_in": "r²SCAN", "starting_structure": "a calculated one from the Alexandria database"}, "values": {"band_gap_eV": 0.0, "band_gap_with_spin_orbit_eV": null}, "ground_state": {"method": "r²SCAN", "program": "dft", "energy_above_hull_meV_per_atom": 27, "band_gap_eV": 0.0, "band_gap_with_spin_orbit_eV": 0.0, "magnetic_order": "none"}, "notes_on_the_results": {"notes": ["HSE06 with spin–orbit coupling wasn't run, since so plain a metal would have no gap with it either.", "The remaining notes are on the crystal's structure and ground state.", "The crystal lies 27 meV per atom above another structure of this formula, a measured one (COD 1510299) in space group P6_3mc."]}, "run_times": {"this_property": ["HSE06 single point with band energies (6 atoms, 128 k-points, bands at 6 k-points): 28 s on 16 vCPUs (Intel Xeon)."]}}